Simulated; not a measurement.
{"formula": "CoMnO3", "space_group": "C2/m", "property": "orbital make-up of the electronic states", "method": {"name": "r²SCAN+U (U = 2.3 eV on Co and 1.7 eV on Mn), with Löwdin's projections of the states", "program": "our DFT code", "known_error": "In our tests on eleven compounds of Cr to Ni, VASP's U, which acts on other orbitals than our DFT code's, gave the d states 1 to 9 points more of the valence edge, in one made the lowest empty state another band's, and moved the d states' centre up by up to 0.4 eV and the anion's p down by up to 0.6 in the five where those were compared, while another choice of orbitals often changes a share by 10 to 60% of itself."}, "notes": ["Our DFT code projects the states on free atoms' orbitals, made orthogonal by Löwdin's method, and our own script averages over energy, so counts and shares are approximate.", "A shell's centre is the mean energy of the middle 80% of its filled states, over all its element's atoms, and its marks are the means around their 10% and 90% points. Its count includes its share of the bonds, so a formally empty shell has one too.", "What a shell has below the lowest energy that is counted, as in the 2s bands of N, O and F, is left out, so its count can be short.", "Energies are from the valence-band top, and states are counted down to −12 eV. A shell may have gaps between its marks, so its centre is a mean and needn't be a level. Weight in a distant band can pull a mark far out, and the centre too.", "The U lowers the filled states of the shell that it acts on and raises the empty ones, so these figures depend on its size.", "The shares of the highest filled and the lowest empty state are means over any states that are degenerate with them. Those within 0.3 eV can differ, since a flatter band nearby can outweigh that state.", "The rest of the states lies in shells that aren't named, such as most elements' outer s, or in no orbital, as between the atoms. Most metals' empty p shells aren't projected on, so their neighbours' counts and shares take in part of that weight.", "The remaining notes are on the crystal's structure and ground state.", "In our tests on oxides, the gap in r²SCAN with a U missed measured ones by 0.5 eV on average, and was about as often too wide as too narrow.", "r²SCAN+U can choose the wrong magnetic order, or give one to a crystal that really has none."], "caution": "The crystal's structure or ground state is in some doubt; see the notes after the results.", "values": {"filled_shells": {"Co 3d": {"electrons_per_atom": 7.2, "centre_eV": -2.84, "lower_mark_eV": -5.8, "upper_mark_eV": -0.5}, "Mn 3d": {"electrons_per_atom": 4.8, "centre_eV": -4.48, "lower_mark_eV": -6.7, "upper_mark_eV": -1.7}, "O 2p": {"electrons_per_atom": 5.0, "centre_eV": -3.8, "lower_mark_eV": -6.3, "upper_mark_eV": -1.1}}, "shares_within_0.3_eV_of_the_valence_band_top_percent": {"Co 3d": 65, "O 2p": 30, "Mn 3d": 4, "the rest": 1}, "shares_within_0.3_eV_of_the_conduction_band_bottom_percent": {"Mn 3d": 54, "O 2p": 29, "Co 3d": 8, "the rest": 9}, "shares_of_the_highest_filled_state_percent": {"Co 3d": 67, "O 2p": 29, "Mn 3d": 4, "the rest": 1}, "shares_of_the_lowest_empty_state_percent": {"Mn 3d": 58, "O 2p": 28, "Co 3d": 3, "the rest": 11}}, "structure": {"cell": {"a": 10.761, "b": 2.902, "c": 6.707, "beta": 106.61}, "sites": [["Co", "4i", 0.1366, 0, 0.3484], ["Mn", "4i", 0.3437, 0, 0.1756], ["O", "4i", 0.0444, 0, 0.8037], ["O", "4i", 0.2901, 0, 0.87], ["O", "4i", 0.3426, 0, 0.4447]], "relaxed_in": "r²SCAN+U (U = 2.3 eV on Co and 1.7 eV on Mn)", "starting_structure": "a calculated one from the Materials Project"}, "ground_state": {"method": "r²SCAN+U", "program": "our DFT code", "energy_above_hull_meV_per_atom": 85, "magnetic_order": "ferrimagnetic"}, "notes_on_the_results": {"notes": ["The remaining notes are on the crystal's structure and ground state.", "The crystal's relaxation began in space group P-1 with 10 atoms in the primitive cell, and ended within 0.03 Å of the higher symmetry of space group C2/m.", "The crystal lies 85 meV per atom above another structure of this formula, one from the Materials Project in space group R-3.", "The electrons with a U may settle in several states, and this is the lowest that a search found in this cell."]}, "run_times": {"this_property": ["Our DFT code, r²SCAN+U single point with density of states (10 atoms, 180 k-points, 1,980-point k-mesh for the density of states, spin-polarised): 65 s on 16 vCPUs (AMD EPYC)."]}}